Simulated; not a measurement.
{"formula": "Hf2Ni2InSb", "space_group": "I-42d", "property": "band gap under pressure", "method": {"name": "r²SCAN, from cells of slightly less and more volume with the shape and atoms relaxed, at 0 K", "program": "dft", "known_error": "In our tests of r²SCAN on nine mostly stiff crystals without moments, the gap's dE/d ln V was on average 1.0 eV from the measured one and its dE/dP 7 meV per GPa, though a soft crystal's error per GPa can be many times that."}, "notes": ["The slopes leave out spin–orbit coupling, which can change them.", "The remaining notes are on the crystal's structure and ground state.", "In an intermetallic compound, boride, carbide or silicide of a transition metal, the gap in r²SCAN can be too wide as well as too narrow."], "caution": "Some of these results are doubtful; see the notes after them.", "structure": {"cell": {"a": 6.07, "c": 12.166}, "sites": [["Hf", "8c", 0, 0, 0.2454], ["Ni", "8d", 0.2603, 0.25, 0.125], ["In", "4a", 0, 0, 0], ["Sb", "4b", 0, 0, 0.5]], "relaxed_in": "r²SCAN", "starting_structure": "a calculated one from the Open Quantum Materials Database"}, "values": {"gap_slope_with_pressure_meV_per_GPa": 5.1, "gap_slope_with_log_volume_eV": -0.69, "least_direct_gap_slope_with_log_volume_eV": -0.69, "hydrostatic_bulk_modulus_GPa": 136}, "ground_state": {"method": "r²SCAN", "program": "dft", "energy_above_hull_meV_per_atom": 0, "band_gap_eV": 0.49, "band_gap_with_spin_orbit_eV": 0.42, "magnetic_order": "none"}, "notes_on_the_results": {"notes": ["With 2% less and more volume (steps of 0.02 in ln V), and the shape and atoms relaxed, the pressure changes by +2.83 and −2.59 GPa, which is a bulk modulus of 136 GPa. Each 1% of volume changes a by 0.33% and c by 0.34%.", "The r²SCAN gap changes by +14 meV when squeezed and by −14 meV when stretched, so dE/d ln V is −0.69 eV and dE/dP is 5.1 meV per GPa.", "The gap stays direct, so the least direct gap has nearly the same slope.", "A slope of under 1 eV in the volume is within the method's error, so even its sign is unsure."]}, "run_times": {"this_property": ["r²SCAN relaxation in a fixed cell, 5 runs (12 atoms, 200 k-points): from 12 s (1 step) to 19 s (3 steps) on 16 vCPUs (AMD EPYC), summing to 75 s.", "r²SCAN single point with band energies, 3 runs (12 atoms, 5×5×5 k-mesh): from 28 s to 29 s (both of those: bands at 31 k-points) on 4 vCPUs (AMD EPYC), summing to 86 s.", "Together these used 26 vCPU-minutes."]}}